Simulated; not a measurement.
{"formula": "CoRu3", "space_group": "Pmmn", "property": "Mössbauer parameters", "of": {"nucleus": "99Ru"}, "method": {"name": "r²SCAN", "program": "dft", "known_error": "In our tests its isomer shifts missed 11 measured ones by 0.06 mm/s on average, of a range of 1.9."}, "notes": ["The parameters are for atoms at rest. Velocities are for the γ ray of 89.4 keV. The coupling is eQVzz, for the excited level's tabulated quadrupole moment Q of +231 mb (Stone, IAEA, INDC(NDS)-0833, 2021). A site's number counts its element's sites in the structure's order.", "The hyperfine field rests on the calculated magnetic order, leaves out its orbital and dipolar parts, which can be as large, and isn't given as a value. In our tests on two oxides, with parallel spins, it was 0.9 and 2.9 times the measured one.", "The isomer shift is against Ru metal, from the density at the nucleus by a straight line that is fitted to the measured shifts of 11 sites. Four of those are complex ions, which we calculated in salts of our own choice. We haven't compared this nucleus's calculated couplings with measured ones.", "The gradients are those of the magnetic state, whose order, uneven filling of the orbitals or slight distortion can give a site a gradient or an asymmetry that the structure's symmetry forbids.", "The remaining notes are on the crystal's structure and ground state.", "r²SCAN puts the magnetic metals Cr, Fe and Co too low in energy beside many of their compounds, so one that has been made can seem unstable, most of all where that element is among its competing phases.", "r²SCAN can give a metal moments that are too large, or that the real one lacks, and can choose the wrong order."], "structure": {"origin_choice": 2, "cell": {"a": 4.189, "b": 5.3, "c": 4.617}, "sites": [["Co", "2a", 0.25, 0.25, 0.1615], ["Ru", "2b", 0.25, 0.75, 0.1577], ["Ru", "4e", 0.25, 0.5028, 0.6694]], "relaxed_in": "r²SCAN", "starting_structure": "a calculated one from the Alexandria database"}, "values": {"sites": {"Ru1": {"isomer_shift_mm_per_s": 0.06, "quadrupole_coupling_mm_per_s": -0.03, "Vzz_1e21_V_per_m2": -0.38, "asymmetry": 0.12, "Vzz_axis": "at 78° to its shortest bond (to Co)", "contact_hyperfine_field_T": null}, "Ru2": {"isomer_shift_mm_per_s": 0.04, "quadrupole_coupling_mm_per_s": 0.05, "Vzz_1e21_V_per_m2": 0.6, "asymmetry": 0.41, "Vzz_axis": "towards a neighbouring Co", "contact_hyperfine_field_T": null}}, "mean_isomer_shift_mm_per_s": 0.05}, "ground_state": {"method": "r²SCAN", "program": "dft", "energy_above_hull_meV_per_atom": 123, "magnetic_order": "antiferromagnetic"}, "notes_on_the_results": {"notes": ["At Ru1 the calculation gives a contact hyperfine field of zero.", "At Ru2 the calculation gives a contact hyperfine field of size 3.2 T.", "By Löwdin's projections, Ru1's d orbitals hold 7.23 electrons, and dxy + dx²−y² − (dxz + dyz)/2 − dz² is −0.07, with z along the axis of Vzz; Ru2's d orbitals hold 7.24 electrons, and dxy + dx²−y² − (dxz + dyz)/2 − dz² is +0.03, with z along the axis of Vzz. These counts move charge from anions to cations, so they compare only between sites with like neighbours, and to about 0.03 electron. A positive imbalance makes Vzz more positive, but uneven p orbitals, which aren't counted, often outweigh it."]}, "run_times": {"this_property": ["r²SCAN single point with electric field gradients, 2 runs (16 atoms, spin-polarised): 56 s (432 k-points) and 1.9 min (864 k-points) on 16 vCPUs (AMD EPYC).", "r²SCAN single point (16 atoms, 432 k-points, spin-polarised): 58 s on 16 vCPUs (AMD EPYC).", "Together these used 62 vCPU-minutes."]}}